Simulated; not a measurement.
{"title": "On LiF(100), Sn(CH₃)₄ hands one CH₃ to one Li atom, and leaves with one of the surface's halogen atoms", "sort": "barrier of a ligand exchange", "process": "A model of a step in thermal atomic layer etching. Materials and reagents are varied systematically, so this pair needn't be a known or workable etch.", "equation": "F* + Sn(CH₃)₄ → CH₃* + SnF(CH₃)₃", "notation": "A star marks what is bound to the surface. Each gas is the one written molecule, though some would condense or form dimers, as those of Al and Ga do strongly.", "surface": "LiF(100). The reacting atom is one of the top Li atoms, chosen for its low coordination. It starts with 5 F as neighbours, of which no F is terminal. Only paths that hand the ligand to that atom were searched.", "series": [{"series": "On fluorides and fluorinated surfaces, Sn(CH₃)₄ hands one CH₃ to a metal atom, and leaves with one of the surface's halogen atoms", "what_changes": "the surface", "here": "LiF(100)"}, {"series": "On LiF(100), a reagent hands one CH₃ to one Li atom, and leaves with one of the surface's halogen atoms", "what_changes": "the reagent", "here": "Sn(CH₃)₄"}], "method": {"slab": "The slab was cut from the crystal, at r²SCAN+rVV10's lattice, as a stoichiometric and nonpolar one whose ending the learned potential PET-MAD chose. Both its sides were relaxed in r²SCAN+rVV10 before its lowest atoms were held. For this record DFT relaxed all but the 60 held atoms of the slab's 150 (Li₇₅F₇₅), in a periodic cell of 11.58 by 11.58 Å at 118° (1.18 nm²) that is 27.5 Å high.", "dft": "Plane-wave PAW DFT, with a cutoff of 570 eV (around which the plane waves fade out), the Γ point alone, Gaussian smearing of 0.02 eV and a dipole correction. Each gas is one molecule in a box, at the same cutoff. Structures were converged on r²SCAN+rVV10's own forces, to 0.03 eV/Å unless a doubt says otherwise, by our optimiser, in which a learned potential only chooses the next point. Each energy is then a single point with a search for lower electronic states, magnetic ones included. The values in HSE06-D3(BJ), rev-vdW-DF2, RPBE and ωB97M-V are such single points on r²SCAN+rVV10's structures, and not those methods' own minima or saddles. RPBE has no dispersion term, so can put a state that dispersion binds, as it does a large adsorbed molecule, far too high.", "search": "Paths were searched with the potential PET-MAD (PET-MAD-S 1.6, learned from r²SCAN without spin), with D3(BJ) added. From 64 choices of reacting atoms it relaxed 196 poses with the bonds half made, tried to climb from 37 of them to saddles, and drove the bonds from 20 other starts, and found 23 paths, repeats included. The choices were of these sorts: Sn goes to a bridging F of the same Li atom; Sn goes to a bridging F that isn't bonded to that Li atom. 2 of the lowest paths were then tried in DFT. The record gives one that runs downhill from the gas if there is one, and otherwise the lowest, preferring those without side reactions. Each saddle has a negative curvature in DFT, and was followed down on both sides. A lower path, or another reaction altogether, may exist. Any barrier between the gas and the path's start wasn't searched for in DFT. Where a path's products lie above its saddle, it was ranked mostly by their energy in the potential. The potential also searched for deeper bound states, from about 30 starts in which the ligand had already passed. By the potential, none was deep enough for its rise to the products to exceed the path's largest.", "zero_point_terms": "They are harmonic, from the vibrations of 18 atoms at and around the reacting bonds, with all the others held. None is given for a value whose free molecule isn't wholly among those atoms.", "warnings": "The optimiser's points go through the program's interface for dynamics, which can warn of a trajectory's energy whenever the search jumps to an unrelated structure. A real change of electronic state at a given structure shows against its single point, and is then listed as a doubt."}, "known_errors": ["This sort missed our check against the temperatures at which chlorosilanes begin to exchange Cl for F on fluoride powders, which tests only an order. Over 14 cases, the path's highest point over the free reagent in r²SCAN+rVV10 put 16 of 22 like pairs (73%) in the measured order, where the mark was 75% and chance gives 50%. No other reagent or sort of surface was tested. Si(CH₃)₄, which doesn't react, lay above SiCl₄ on 5 of the 5 fluorides that have both values, where the mark was 5 of 6. No single step's measured barrier was found.", "A search with twice the effort and another seed led DFT to a highest saddle or a product over 0.1 eV lower in 8 of 28 repeated cases (by up to 1.19 eV), and to another sort of outcome in 3. On bare oxides alone, it found a lower one in 4 of 7. A finer k-mesh changed 14 cases' energies by 0.003 eV on average (0.4% of their mean size), and by at most 0.01.", "Molecules and crystals passed our check of the changes between like cases, against measured or tabulated enthalpies, which include the vibrations that these energies lack. r²SCAN+rVV10's mean errors, with their shares of the enthalpies' mean size, were 0.17 eV (5%) for 19 sublimations of halides, 0.10 eV (9%) for 13 gaseous dimers and adducts, 0.31 eV (33%) for 9 gas reactions that each exchange two to four F for Cl (half of it from InF₃ alone) and 0.33 eV (35%) for 4 reactions that form gaseous acetylacetonates. In the first two groups its values mostly lie above the enthalpies. On r²SCAN+rVV10's structures the four shares were 4, 8, 50 and 52% in HSE06-D3(BJ); 11, 10, 39 and 46% in rev-vdW-DF2; 43, 42, 41 and 53% in RPBE; 4, 5, 35 and 24% in ωB97M-V.", "Energies are electronic ones, extrapolated to no smearing, with no zero-point, thermal or entropy terms and no spin–orbit coupling. They hold for this slab and coverage, and the slab's size wasn't varied for this case."], "doubts": ["Some of these results are doubtful; see the notes after them."], "reacting_bonds": {"site_and_mechanism": "Sn goes to a bridging F of the same Li atom", "bonds_to_form": ["C164–Li52", "Sn151–F123"], "bonds_to_break": ["Sn151–C164"], "bonds_free_to_break_or_stay": ["F123–Li52"]}, "outcome": "Two saddles were found on the path. The step's largest rise is from the path's start to the products apart.", "values": [{"quantity": "barrier", "definition": "The energy of saddle 2 less that of the path's start. It's the path's largest rise from a minimum to a later saddle.", "eV": {"r²SCAN+rVV10": 2.7, "HSE06-D3(BJ)": 2.85, "rev-vdW-DF2": 2.69, "RPBE": 2.69, "ωB97M-V": 2.83}, "agreement": "The slab's 4 methods with dispersion span 0.16 eV, or 6% of r²SCAN+rVV10's value.", "zero_point_term_to_add_eV": {"r²SCAN+rVV10": -0.01}}, {"quantity": "saddle's energy from the gas", "definition": "The energy of saddle 2 less that of the reactants apart. It's negative where the saddle lies below the gas's level.", "eV": {"r²SCAN+rVV10": 2.32, "HSE06-D3(BJ)": 2.21, "rev-vdW-DF2": 2.4, "RPBE": 2.98, "ωB97M-V": 2.47}, "agreement": "The slab's 4 methods with dispersion agree on the sign, and span 0.26 eV, or 11% of r²SCAN+rVV10's value. RPBE, without dispersion, has the same sign as r²SCAN+rVV10."}, {"quantity": "reverse barrier", "definition": "The energy of saddle 2 less that of the path's end. It's the largest such rise on the way back from the path's end.", "eV": {"r²SCAN+rVV10": 0.36, "HSE06-D3(BJ)": 0.38, "rev-vdW-DF2": 0.33, "RPBE": 0.4, "ωB97M-V": 0.46}, "agreement": "The slab's 4 methods with dispersion span 0.13 eV, or 36% of r²SCAN+rVV10's value.", "zero_point_term_to_add_eV": {"r²SCAN+rVV10": 0.02}}, {"quantity": "largest rise", "definition": "Each method's own largest rise from one state to a later one, between the reactants and the products, among the states that it calculated. In r²SCAN+rVV10 it's from the path's start to the products apart.", "eV": {"r²SCAN+rVV10": 2.84, "HSE06-D3(BJ)": 3.07, "rev-vdW-DF2": 2.75, "RPBE": 2.98, "ωB97M-V": 2.84}, "agreement": "The slab's 4 methods with dispersion span 0.32 eV, or 11% of r²SCAN+rVV10's value."}, {"quantity": "adsorption energy", "definition": "The energy of the path's start less that of the reactants apart. It's negative where the gas binds, before it reacts. Only places near the reacting sites were searched.", "eV": {"r²SCAN+rVV10": -0.38, "HSE06-D3(BJ)": -0.64, "rev-vdW-DF2": -0.28, "RPBE": 0.29, "ωB97M-V": -0.36}, "agreement": "The slab's 4 methods with dispersion agree on the sign, and span 0.36 eV, or 95% of r²SCAN+rVV10's value. RPBE, without dispersion, has the opposite sign to r²SCAN+rVV10."}, {"quantity": "reaction energy", "definition": "The energy of the products apart less that of the reactants apart. It's negative where the step releases energy. The surface after was relaxed from this path's end, and may not be in its lowest form.", "eV": {"r²SCAN+rVV10": 2.46, "HSE06-D3(BJ)": 2.43, "rev-vdW-DF2": 2.46, "RPBE": 2.47, "ωB97M-V": 2.48}, "agreement": "The slab's 4 methods with dispersion agree on the sign, and span 0.05 eV, or 2% of r²SCAN+rVV10's value. RPBE, without dispersion, has the same sign as r²SCAN+rVV10."}, {"quantity": "reaction energy before anything leaves", "definition": "The energy of the path's end less that of the reactants apart.", "eV": {"r²SCAN+rVV10": 1.96, "HSE06-D3(BJ)": 1.83, "rev-vdW-DF2": 2.07, "RPBE": 2.58, "ωB97M-V": 2.0}, "agreement": "The slab's 4 methods with dispersion agree on the sign, and span 0.24 eV, or 12% of r²SCAN+rVV10's value. RPBE, without dispersion, has the same sign as r²SCAN+rVV10."}, {"quantity": "desorption energy of what leaves", "definition": "The energy of the products apart less that of the path's end. It includes the surface's relaxation afterwards, and no barrier to it was searched for.", "eV": {"r²SCAN+rVV10": 0.5, "HSE06-D3(BJ)": 0.6, "rev-vdW-DF2": 0.39, "RPBE": -0.11, "ωB97M-V": 0.48}, "agreement": "The slab's 4 methods with dispersion agree on the sign, and span 0.21 eV, or 42% of r²SCAN+rVV10's value. RPBE, without dispersion, has the opposite sign to r²SCAN+rVV10."}], "rate_constants": {"about": "log₁₀ of rates in s⁻¹ over one saddle at one site, by harmonic transition-state theory. Each takes its method's energies, and r²SCAN+rVV10's quantum vibrations of the atoms that the zero-point terms cover, with those under 50 cm⁻¹ raised to that. The spread is that of the methods with dispersion. It isn't the whole error, since tunnelling, other paths, anharmonic motion and the other atoms' entropy are left out. None is given where a barrier is too low for the theory, or from a molecule that the method binds by under 3kT. They haven't been checked against measurements, and aren't rates of growth or etching.", "tables": [{"of": "From the path's start over saddle 2. The molecule can desorb instead, so this doesn't rank gases by how readily they react. The products lie above this saddle, so the whole step can be far slower.", "rates": [{"celsius": 150, "log10_per_second": {"r²SCAN+rVV10": -19.7, "HSE06-D3(BJ)": -21.5, "rev-vdW-DF2": -19.6, "RPBE": null, "ωB97M-V": -21.3}, "spread_in_decades": 1.9}, {"celsius": 250, "log10_per_second": {"r²SCAN+rVV10": -13.6, "HSE06-D3(BJ)": -15.0, "rev-vdW-DF2": -13.5, "RPBE": null, "ωB97M-V": -14.8}, "spread_in_decades": 1.5}, {"celsius": 350, "log10_per_second": {"r²SCAN+rVV10": -9.4, "HSE06-D3(BJ)": -10.6, "rev-vdW-DF2": -9.4, "RPBE": null, "ωB97M-V": -10.5}, "spread_in_decades": 1.2}]}, {"of": "Backwards from the path's end over saddle 2. The molecule can desorb instead, so this doesn't rank gases by how readily they react.", "rates": [{"celsius": 150, "log10_per_second": {"r²SCAN+rVV10": 7.8, "HSE06-D3(BJ)": 7.5, "rev-vdW-DF2": 8.1, "RPBE": null, "ωB97M-V": 6.5}, "spread_in_decades": 1.6}, {"celsius": 250, "log10_per_second": {"r²SCAN+rVV10": 8.6, "HSE06-D3(BJ)": 8.4, "rev-vdW-DF2": 8.9, "RPBE": null, "ωB97M-V": 7.6}, "spread_in_decades": 1.3}, {"celsius": 350, "log10_per_second": {"r²SCAN+rVV10": 9.2, "HSE06-D3(BJ)": 9.0, "rev-vdW-DF2": 9.4, "RPBE": null, "ωB97M-V": 8.4}, "spread_in_decades": 1.0}]}]}, "notes": ["Where two minima follow each other on the path, the saddle between them wasn't located. They can differ in conformation or in bonding."], "states": {"about": "All of these are r²SCAN+rVV10's, unless a key names another method. An atom's number is its place in the cell, and a bonded neighbour is any atom within about 1.3 times the sum of the covalent radii, which at a saddle can be a mere contact. Energies count from the surface before the step, with any arriving gas far away. An imaginary wavenumber is from DFT's curvature along a direction that the optimiser's model gave, so its size is a lower limit. Stiff vibrations are the harmonic ones above 1300 cm⁻¹, of the atoms around the reacting bonds alone. A slab's gap and edges are those of the whole thin slab at its k-points, surface states and underside included, so they aren't the material's own. Where a molecule has no bound empty level, its LUMO is a state of its box. The dipole is the whole cell's, and is positive where its positive end is on top. A bond is called parted once it's over a fifth longer than at first, so its atoms can still be bonded neighbours.", "in_order": [{"state": "the surface before the step", "is": "a minimum", "lengths_Å": {"F123–Li52": 1.99}, "bonded_neighbours_Å": {"Li52": "F110 1.95, F129 1.99, F124 1.99, F122 1.99, F123 1.99", "F123": "Li62 1.98, Li56 1.99, Li52 1.99, Li53 1.99, Li54 2.00"}, "bader_charges_e": {"Li52": 0.92, "F123": -0.91}, "gap_eV": {"r²SCAN+rVV10": 7.77, "HSE06-D3(BJ)": 8.75}, "band_edges_from_the_vacuum_eV": {"r²SCAN+rVV10": {"highest_filled": -8.18, "lowest_empty": -0.41}, "HSE06-D3(BJ)": {"highest_filled": -9.27, "lowest_empty": -0.53}}, "dipole_e_Å": -0.02}, {"state": "the arriving gas", "is": "a molecule of SnC₄H₁₂", "lengths_Å": {"Sn151–C164": 2.15}, "stiff_vibrations_per_cm": [1457, 1458, 3037, 3126, 3127], "bonded_neighbours_Å": {"Sn151": "C160 2.15, C164 2.15, C156 2.15, C152 2.15", "C164": "H167 1.09, H166 1.09, H165 1.09, Sn151 2.15"}, "bader_charges_e": {"Sn151": 1.61, "C164": -0.39}, "homo_lumo_gap_eV": {"r²SCAN+rVV10": 6.35, "HSE06-D3(BJ)": 6.59}}, {"state": "the path's start", "is": "a minimum", "energy_eV": -0.38, "lengths_Å": {"C164–Li52": 2.97, "Sn151–F123": 3.71, "Sn151–C164": 2.16, "F123–Li52": 2.0}, "stiff_vibrations_per_cm": [1461, 1477, 3033, 3119, 3125], "bonded_neighbours_Å": {"Li52": "F110 1.97, F122 1.98, F129 1.99, F123 2.00, F124 2.00", "F123": "Li53 2.00, Li56 2.00, Li52 2.00, Li62 2.00, Li54 2.02", "Sn151": "C152 2.15, C160 2.16, C164 2.16, C156 2.16", "C164": "H167 1.09, H166 1.09, H165 1.09, Sn151 2.16"}, "bader_charges_e": {"Li52": 0.92, "F123": -0.91, "Sn151": 1.61, "C164": -0.41, "sum over the atoms from the gas": 0.0}, "gap_eV": {"r²SCAN+rVV10": 5.93, "HSE06-D3(BJ)": 6.33}, "dipole_e_Å": -0.04}, {"state": "intermediate 1", "is": "a minimum", "energy_eV": -0.37, "lengths_Å": {"C164–Li52": 5.03, "Sn151–F123": 3.65, "Sn151–C164": 2.16, "F123–Li52": 1.99}}, {"state": "saddle 1", "is": "a saddle", "energy_eV": 1.75, "lengths_Å": {"C164–Li52": 3.67, "Sn151–F123": 2.35, "Sn151–C164": 2.19, "F123–Li52": 1.7}, "angles_deg": {"Sn151–C164–Li52": 78, "F123–Li52–C164": 45, "C164–Sn151–F123": 74, "Li52–F123–Sn151": 145}, "imaginary_wavenumber_per_cm": 29, "stiff_vibrations_per_cm": [1443, 1456, 2977, 3083, 3118], "bonded_neighbours_Å": {"Li52": "F123 1.70, F122 1.85, F129 2.07, F124 2.08", "F123": "Li52 1.70, Sn151 2.35", "Sn151": "C160 2.14, C156 2.17, C164 2.19, C152 2.20, F123 2.35", "C164": "H167 1.09, H166 1.09, H165 1.10, Sn151 2.19, Li56 2.44"}, "bader_charges_e": {"Li52": 0.91, "F123": -0.88, "Sn151": 1.77, "C164": -0.36}, "gap_eV": {"r²SCAN+rVV10": 3.93, "HSE06-D3(BJ)": 4.36}, "dipole_e_Å": -0.89, "other_bonds_since_the_reactants": "Li56–C164 and Li56–H165 formed, and Li52–F110, Li53–F123, Li54–F123, Li56–F123 and Li62–F123 parted"}, {"state": "intermediate 2", "is": "a minimum", "energy_eV": 1.68, "lengths_Å": {"C164–Li52": 2.79, "Sn151–F123": 2.26, "Sn151–C164": 2.23, "F123–Li52": 1.74}, "other_bonds_since_the_reactants": "Li56–C164, Li56–H166 and Li62–Sn151 formed, and Li52–F110, Li53–F123, Li54–F123, Li56–F123 and Li62–F123 parted"}, {"state": "saddle 2", "is": "a saddle", "energy_eV": 2.32, "lengths_Å": {"C164–Li52": 2.65, "Sn151–F123": 2.11, "Sn151–C164": 2.64, "F123–Li52": 1.82}, "angles_deg": {"Sn151–C164–Li52": 84, "F123–Li52–C164": 74, "C164–Sn151–F123": 70, "Li52–F123–Sn151": 127}, "imaginary_wavenumber_per_cm": 112, "stiff_vibrations_per_cm": [1409, 1467, 3039, 3169, 3195], "bonded_neighbours_Å": {"Li52": "F123 1.82, F122 1.86, F124 2.00, F129 2.11, F110 2.47", "F123": "Li52 1.82, Sn151 2.11", "Sn151": "F123 2.11, C160 2.15, C156 2.15, C152 2.19, C164 2.64", "C164": "H166 1.09, H165 1.09, H167 1.09, Li56 2.35, Li53 2.48, Sn151 2.64"}, "bader_charges_e": {"Li52": 0.91, "F123": -0.83, "Sn151": 1.8, "C164": -0.55}, "gap_eV": {"r²SCAN+rVV10": 4.27, "HSE06-D3(BJ)": 4.69}, "dipole_e_Å": -0.33, "other_bonds_since_the_reactants": "Li53–C164, Li56–C164 and Li62–H165 formed, and Li52–F110, Li53–F123, Li54–F123, Li56–F123 and Li62–F123 parted"}, {"state": "intermediate 3", "is": "a minimum", "energy_eV": 1.94, "lengths_Å": {"C164–Li52": 2.48, "Sn151–F123": 1.97, "Sn151–C164": 3.8, "F123–Li52": 1.99}, "other_bonds_since_the_reactants": "Li53–C164, Li56–C164, Li56–H166, Li62–C164 and Li62–H165 formed, and Li52–F110, Li53–F123, Li54–F123, Li56–F123 and Li62–F123 parted"}, {"state": "the path's end", "is": "a minimum", "energy_eV": 1.96, "lengths_Å": {"C164–Li52": 2.49, "Sn151–F123": 1.97, "Sn151–C164": 3.67, "F123–Li52": 1.98}, "stiff_vibrations_per_cm": [1441, 1511, 2925, 2972, 2985], "bonded_neighbours_Å": {"Li52": "F122 1.93, F123 1.98, F124 2.02, F129 2.05, F110 2.37, C164 2.49", "F123": "Sn151 1.97, Li52 1.98", "Sn151": "F123 1.97, C152 2.13, C156 2.14, C160 2.14", "C164": "H167 1.10, H165 1.10, H166 1.10, Li56 2.24, Li53 2.35, Li62 2.36, Li52 2.49"}, "bader_charges_e": {"Li52": 0.92, "F123": -0.79, "Sn151": 1.82, "C164": -0.58}, "gap_eV": {"r²SCAN+rVV10": 3.86, "HSE06-D3(BJ)": 4.22}, "dipole_e_Å": 0.42, "other_bonds_since_the_reactants": "Li53–C164, Li53–H167, Li56–C164, Li56–H166, Li62–C164 and Li62–H165 formed, and Li52–F110, Li53–F123, Li54–F123, Li56–F123 and Li62–F123 parted"}, {"state": "the surface after the step", "is": "a minimum", "lengths_Å": {"C164–Li52": 2.35}, "stiff_vibrations_per_cm": [1446, 1521, 2915, 2954, 2967], "bonded_neighbours_Å": {"Li52": "F122 1.95, F110 1.99, F129 2.01, F124 2.01, C164 2.35", "C164": "H166 1.10, H165 1.11, H167 1.11, Li56 2.30, Li62 2.32, Li53 2.33, Li52 2.35"}, "bader_charges_e": {"Li52": 0.91, "C164": -0.63}, "gap_eV": {"r²SCAN+rVV10": 4.64, "HSE06-D3(BJ)": 5.12}, "band_edges_from_the_vacuum_eV": {"r²SCAN+rVV10": {"highest_filled": -5.27, "lowest_empty": -0.63}, "HSE06-D3(BJ)": {"highest_filled": -5.86, "lowest_empty": -0.74}}, "dipole_e_Å": -0.16, "other_bonds_since_the_reactants": "Li53–C164, Li53–H167, Li56–C164, Li56–H166, Li62–C164 and Li62–H165 formed"}, {"state": "the leaving gas", "is": "a molecule of SnC₃H₉F", "lengths_Å": {"Sn151–F123": 1.95}, "bonded_neighbours_Å": {"F123": "Sn151 1.95", "Sn151": "F123 1.95, C152 2.14, C160 2.14, C156 2.14"}, "bader_charges_e": {"F123": -0.76, "Sn151": 1.84}, "homo_lumo_gap_eV": {"r²SCAN+rVV10": 6.48, "HSE06-D3(BJ)": 6.86}}]}, "structures": {"about": "Positions in Å of the reacting groups and the atoms that hold them, with the vacuum along +z. The minima and saddles are r²SCAN+rVV10's. The slab is periodic in its plane, so two bonded atoms may be printed a cell apart.", "the path's start": "Li52 5.80 5.80 13.95; Li53 6.48 3.06 13.92; Li54 4.77 4.09 12.00; Li56 3.74 2.38 13.92; Li62 3.06 5.12 13.95; F110 5.79 5.79 11.99; F122 6.82 7.50 13.98; F123 4.77 4.09 14.02; F124 7.51 4.76 13.97; F129 4.09 6.82 14.00; Sn151 4.64 4.42 17.71; C152 5.14 2.36 17.31; H153 6.09 2.11 17.78; H154 4.37 1.71 17.72; H155 5.22 2.17 16.24; C156 2.70 4.91 16.91; H157 2.73 5.89 16.43; H158 2.38 4.16 16.18; H159 1.96 4.94 17.72; C160 4.58 4.68 19.85; H161 4.33 5.71 20.10; H162 3.83 4.03 20.30; H163 5.55 4.45 20.29; C164 6.13 5.75 16.90; H165 5.65 6.58 16.39; H166 6.75 6.15 17.70; H167 6.78 5.22 16.20", "saddle 1": "Li52 5.93 6.03 14.48; Li53 6.67 2.98 14.00; Li54 4.79 4.11 11.81; Li56 3.66 2.20 14.03; Li62 2.89 5.26 13.99; F110 5.77 5.76 11.95; F122 6.85 7.56 13.97; F123 5.62 5.62 16.10; F124 7.48 4.73 13.97; F129 4.07 6.78 13.94; Sn151 3.99 4.88 17.62; C152 2.43 3.93 18.85; H153 2.76 2.95 19.22; H154 2.19 4.55 19.71; H155 1.52 3.78 18.27; C156 2.89 6.62 16.92; H157 3.56 7.29 16.39; H158 2.06 6.32 16.28; H159 2.47 7.13 17.79; C160 5.61 5.21 18.98; H161 5.96 6.23 18.87; H162 5.30 5.03 20.01; H163 6.43 4.54 18.73; C164 4.23 3.25 16.16; H165 4.43 3.73 15.20; H166 3.36 2.59 16.13; H167 5.12 2.68 16.44", "saddle 2": "Li52 5.98 6.01 14.42; Li53 6.52 3.00 13.99; Li54 4.79 4.11 11.86; Li56 3.73 2.29 13.98; Li62 2.91 5.16 13.90; F110 5.78 5.76 11.97; F122 6.86 7.57 13.93; F123 5.97 6.21 16.23; F124 7.49 4.77 14.00; F129 4.07 6.79 13.98; Sn151 4.63 5.33 17.61; C152 3.62 3.60 18.48; H153 4.28 2.73 18.46; H154 3.37 3.82 19.52; H155 2.71 3.37 17.93; C156 3.11 6.82 17.23; H157 3.58 7.70 16.79; H158 2.36 6.43 16.54; H159 2.62 7.10 18.16; C160 6.11 5.81 19.09; H161 6.43 6.84 18.96; H162 5.71 5.66 20.09; H163 6.97 5.16 18.96; C164 4.69 3.90 15.39; H165 4.32 4.92 15.26; H166 3.99 3.22 15.86; H167 5.70 3.85 15.79", "the path's end": "Li52 5.90 5.94 14.34; Li53 6.48 3.04 13.98; Li54 4.78 4.11 11.91; Li56 3.72 2.33 13.95; Li62 3.02 5.10 13.96; F110 5.78 5.77 11.99; F122 6.85 7.56 13.92; F123 6.15 6.42 16.25; F124 7.52 4.79 14.00; F129 4.09 6.84 14.01; Sn151 5.11 6.33 17.92; C152 5.59 4.42 18.74; H153 6.64 4.21 18.51; H154 5.46 4.43 19.83; H155 4.96 3.66 18.29; C156 3.11 6.74 17.30; H157 3.19 7.13 16.28; H158 2.50 5.84 17.29; H159 2.65 7.49 17.94; C160 6.02 7.96 18.97; H161 5.84 8.89 18.43; H162 5.62 8.05 19.98; H163 7.10 7.79 19.04; C164 4.67 3.94 15.18; H165 4.17 4.81 15.63; H166 4.19 3.10 15.71; H167 5.66 3.98 15.67"}, "notes_on_the_results": {"doubts": ["The potential also found a route to the products apart with no saddle, whose top it puts at +2.0 eV, so the gas may be able to leave without crossing this one."]}, "run_times": ["search for a molecule's low forms with the learned potential OrbMol-v2, 2 runs (14 to 17 atoms): 22 to 56 s each on 8 vCPUs (AMD EPYC, Intel Xeon).", "search for the step's paths with the learned potential PET-MAD and D3(BJ) (167 atoms): 6,833 s on 16 vCPUs (AMD EPYC).", "r²SCAN+rVV10 relaxation, with the learned potential PET-MAD choosing the steps, 7 runs (150 to 167 atoms): 31 to 205 s each on 16 vCPUs (AMD EPYC, Intel Xeon, Intel Xeon 6975P-C).", "r²SCAN+rVV10 single point, with a search for lower electronic states, 14 runs (150 to 167 atoms): 37 to 162 s each on 16 vCPUs (AMD EPYC, AMD EPYC 9755, Intel Xeon, Intel Xeon 6975P-C, Intel Xeon Platinum 8488C).", "r²SCAN+rVV10 relaxation of a molecule in the DFT code, with the learned potential PET-MAD choosing the steps, 3 runs (14 to 17 atoms): 30 to 55 s each on 8 vCPUs (AMD EPYC, Intel Xeon).", "r²SCAN+rVV10 single point of a molecule in the DFT code, with a search for lower electronic states, 5 runs (14 to 17 atoms): 32 to 160 s each on 8 vCPUs (AMD EPYC, AMD EPYC 9755, Intel Xeon).", "r²SCAN+rVV10 search for saddles and their ends in the DFT code, with the learned potential PET-MAD choosing the steps (167 atoms): 10,806 s on 16 vCPUs (AMD EPYC).", "rev-vdW-DF2 single point of a molecule in the DFT code, with a search for lower electronic states, 4 runs (14 to 17 atoms): 29 to 119 s each on 8 vCPUs (AMD EPYC, AMD EPYC 9755, Intel Xeon).", "RPBE single point of a molecule in the DFT code, with a search for lower electronic states, 4 runs (14 to 17 atoms): 22 to 65 s each on 8 vCPUs (AMD EPYC 9755, Intel Xeon).", "HSE06-D3(BJ) single point of a molecule in the DFT code, with a search for lower electronic states, 2 runs (14 to 17 atoms): 38 to 59 s each on 8 vCPUs (AMD EPYC, Intel Xeon).", "ωB97M-V single point of a molecule in the DFT code, with a search for lower electronic states, 2 runs (14 to 17 atoms): 343 to 426 s each on 8 vCPUs (Intel Xeon).", "rev-vdW-DF2 single point, with a search for lower electronic states, 2 runs (150 to 153 atoms): 28 to 44 s each on 16 vCPUs (AMD EPYC).", "RPBE single point, with a search for lower electronic states, 2 runs (150 to 153 atoms): 17 to 47 s each on 16 vCPUs (AMD EPYC, Intel Xeon 6975P-C).", "HSE06-D3(BJ) single point, with a search for lower electronic states (150 atoms): 21 s on one H200.", "ωB97M-V single point, with a search for lower electronic states (150 atoms): 25 s on one H200.", "rev-vdW-DF2 single points on 5 structures in the DFT code, with a search for lower electronic states (167 atoms): 237 s on 16 vCPUs (AMD EPYC).", "RPBE single points on 5 structures in the DFT code, with a search for lower electronic states (167 atoms): 214 s on 16 vCPUs (Intel Xeon 6975P-C).", "HSE06-D3(BJ) single points on 5 structures in the DFT code, with a search for lower electronic states (167 atoms): 79 s on one H100.", "ωB97M-V single points on 5 structures in the DFT code, with a search for lower electronic states (167 atoms): 135 s on one H100.", "r²SCAN+rVV10 force constants by finite differences in the DFT code, 6 runs (150 to 167 atoms): 1,331 to 3,886 s each on 16 vCPUs (AMD EPYC, Intel Xeon, Intel Xeon 6975P-C).", "r²SCAN+rVV10 force constants by finite differences in the DFT code, 2 runs (14 to 17 atoms): 193 to 225 s each on 8 vCPUs (AMD EPYC, Intel Xeon).", "search for bound states with the learned potential PET-MAD and D3(BJ) (167 atoms): 340 s on 16 vCPUs (Intel Xeon).", "search for low forms with the learned potential PET-MAD and D3(BJ) (153 atoms): 1,147 s on 16 vCPUs (Intel Xeon).", "HSE06-D3(BJ) single point, with a search for lower electronic states (153 atoms): 600 s on 16 vCPUs (Intel Xeon).", "ωB97M-V single point, with a search for lower electronic states (153 atoms): 448 s on 16 vCPUs (AMD EPYC).", "r²SCAN+rVV10 relaxation of a molecule in the DFT code, with the learned potential OrbMol-v2 choosing the steps, 2 runs (14 to 17 atoms): 38 to 69 s each on 16 vCPUs (AMD EPYC, Intel Xeon).", "HSE06-D3(BJ) single point of a molecule in the DFT code, with a search for lower electronic states, 2 runs (14 to 17 atoms): 37 to 43 s each on 16 vCPUs (AMD EPYC, Intel Xeon).", "ωB97M-V single point of a molecule in the DFT code, with a search for lower electronic states, 2 runs (14 to 17 atoms): 141 to 197 s each on 16 vCPUs (AMD EPYC, Intel Xeon)."]}